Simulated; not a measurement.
{"formula": "V12Sn3P", "space_group": "Pmmm", "property": "a calculation that gave no result", "of": {"calculation": "the spins' linear response", "settings": {"transition": "Néel", "functional": "r2SCAN"}}, "method": {"name": "the spins' linear response, for the crystal as relaxed in r²SCAN", "program": "dft"}, "notes": ["The remaining notes are on the crystal's structure and ground state.", "r²SCAN can give a metal moments that are too large, or that the real one lacks, and can choose the wrong order."], "caution": "The crystal's structure or ground state is in some doubt; see the notes after the results.", "structure": {"cell": {"a": 4.865, "b": 4.875, "c": 9.814}, "sites": [["V", "2m", 0, 0.2465, 0], ["V", "2n", 0, 0.2664, 0.5], ["V", "2s", 0.5, 0, 0.1259], ["V", "2s", 0.5, 0, 0.3844], ["V", "4x", 0.2621, 0.5, 0.2688], ["Sn", "1f", 0.5, 0.5, 0], ["Sn", "2q", 0, 0, 0.2535], ["P", "1h", 0.5, 0.5, 0.5]], "relaxed_in": "r²SCAN", "starting_structure": "a calculated one, made by putting other elements into a structure from the Materials Project or the Crystallography Open Database and relaxing it with the learned potential PET-OMat"}, "ground_state": {"method": "r²SCAN", "program": "dft", "energy_above_hull_meV_per_atom": 61, "magnetic_order": "antiferromagnetic"}, "notes_on_the_results": {"notes": ["The calculation in r²SCAN gave no ordering temperature. The response couldn't be completed, as happens where a moment dies on the finer mesh or the state is unstable, so there are no values.", "The remaining notes are on the crystal's structure and ground state.", "In its magnetic order, a distortion strains the crystal by up to 0.7% and shifts atoms by up to 0.07 Å, which is averaged out in the structure that is given."]}, "run_times": {"this_calculation": ["r²SCAN single point (16 atoms, 64 k-points, spin-polarised, light settings): 61 s on 4 vCPUs (Intel Xeon).", "r²SCAN single point with exchange couplings, stopped by an error (16 atoms, 432 k-points, spin-polarised): 67 min on 16 vCPUs (Intel Xeon).", "Together these used 18 vCPU-hours."]}}